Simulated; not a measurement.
{"formula": "Rb2UI4F2", "space_group": "C2/m", "property": "magnetic ground state among collinear orders", "method": {"name": "r²SCAN+U (U = 1 eV on uranium)", "program": "dft", "known_error": "On oxides and halides of Ce and uranium we have tested it on only two measured magnets, which are too few to give its error."}, "notes": ["The moments are spins alone, and a site's is that within a sphere whose radius is about 0.4 of its atom's shortest bond.", "The values with spin–orbit coupling rest on a further run, with no atom moved and the spins started along c. All the others leave it out. A small change in an actinide's spin doesn't show that the coupling matters little.", "The moments on uranium are the spins alone, without the orbital moment, which opposes the spin and is usually as large or larger. The real moments on uranium, and their order, may be quite different, or they may vanish.", "In our tests on UO₂, CeO₂ and CeF₃, the gap in r²SCAN+U was about 1 to 3 eV too narrow (against the measured gaps in Chen and Kaltsoyannis, J. Phys. Chem. C 126, 11426, 2022; Lukens et al., Chemical Science, 2023; and Itoh et al., Journal of Luminescence, 2009).", "With spin–orbit coupling a gap in r²SCAN+U is usually too narrow, so it needn't be nearer the real one than the gap without."], "caution": "Some of these results are doubtful; see the notes after them.", "values": {"magnetic_order": "ferromagnetic", "kind_of_order_is_decided_in_this_method": false, "net_moment_μB_per_formula_unit": 2.0, "magnetisation_T": 0.066, "site_moments_μB": {"U": 1.57, "F": -0.04}, "with_spin_orbit": {"sizes_of_spin_moments_μB": {"U": 1.48}, "net_spin_moment_μB_per_formula_unit": 1.91}, "without_it_on_the_same_k_points": {"sizes_of_spin_moments_μB": {"U": 1.57}, "net_spin_moment_μB_per_formula_unit": 2.0}}, "structure": {"cell": {"a": 12.941, "b": 8.693, "c": 6.319, "beta": 90.11}, "sites": [["Rb", "4i", 0.3536, 0, 0.744], ["U", "2a", 0, 0, 0], ["I", "8j", 0.1178, 0.2565, 0.7574], ["F", "4i", 0.1176, 0, 0.2147]], "relaxed_in": "r²SCAN+U (U = 1 eV on uranium)", "starting_structure": "a calculated one from the Alexandria database"}, "ground_state": {"method": "r²SCAN+U", "program": "dft", "energy_above_hull_meV_per_atom": 52}, "notes_on_the_results": {"notes": ["The lowest orders that were compared lie within 1 meV per magnetic atom of each other, so in this method the crystal would order only below about 10 K, if at all, unless other pairs of spins couple more strongly.", "The magnetic order is undecided, since the lowest states are too close to rank with confidence. One of them has opposed spins and no net moment, and the values are for another.", "This is the lowest state found from seven collinear starts. With the full k-points, and relaxed only where that promised a gain, the best other state, in which the share of U–U pairs that are opposed is none at 6.32 Å and half at 7.79 Å, lies within 0.1 meV per U of it. The gap depends on the order: in r²SCAN+U and on the same k-points, another state, with opposed spins and no net moment, has a gap that is 0.09 eV wider.", "The electrons with a U may settle in several states, and this is the lowest that a search found in this cell."]}}